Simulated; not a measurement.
{"formula": "KAgO", "space_group": "I4/mmm", "property": "point defect", "of": {"defect": "interstitial H"}, "method": {"name": "HSE06 supercell at one k-point, with the atoms held where r²SCAN left them after a search in PBEsol, and corrected for its size", "program": "VASP 6.6.1, with our DFT code for the band gap and the permittivities, and pydefect 0.10.1 for the correction"}, "notes": ["Charges from +1 to −1 were calculated, in a supercell of 48 atoms whose images lie 10.9 Å apart. There, at one mean-value k-point, away from Γ, VASP relaxed ten defect structures with PBEsol, and then, with r²SCAN, the best at each charge that the defect held. A relaxation stops, often at its first step in the second functional, once it is predicted to gain under 4 meV more in the first or 8 meV in the second, and that gain is counted. One that runs out of steps may have up to 50 meV left. The size correction (after Kumagai and Oba) uses a static permittivity of 5.0 to 6.3 by axis.", "Only its likeliest places were calculated, so a lower one may have been missed. Only the nearest neighbours are listed, so longer bonds may be left out.", "The remaining notes are on the crystal's structure and ground state.", "r²SCAN puts Cu's and Ag's filled d levels too high, so such a compound's gap is typically 0.8 to 1.5 eV too narrow, and can close."], "caution": "Some of these results are doubtful; see the notes after them.", "values": {"host_band_gap_eV": 2.94, "stable_charges": null, "transition_levels": [{"charges": "+1/-1", "above_valence_band_eV": null, "below_conduction_band_eV": null}]}, "structure": {"cell": {"a": 9.837, "c": 5.447}, "sites": [["K", "8i", 0.3213, 0, 0], ["Ag", "8h", 0.3513, 0.3513, 0], ["O", "8j", 0.2049, 0.5, 0]], "relaxed_in": "r²SCAN", "starting_structure": "a measured one from the Crystallography Open Database"}, "ground_state": {"method": "r²SCAN", "program": "our DFT code", "energy_above_hull_meV_per_atom": 0, "magnetic_order": "none"}, "notes_on_the_results": {"notes": ["VASP then ran HSE06 on three of the defect's structures and on the perfect cell, with the atoms held. Those are the states that were stable in r²SCAN or might become so, and the hybrid hasn't tested any other charge. The valence-band top is the perfect cell's highest level, moved by r²SCAN's step from its k-point to the true top, and the gap of 2.9 eV is HSE06's by our DFT code.", "As the Fermi level rises through the gap, the defect's charge seems to go from +1 to −1. (+1/−1) isn't settled: at a charge of 0, the study in r²SCAN, with self-interaction taken out, traps its electron, and the hybrid binds it less than that study does, and by under 0.6 eV if at all, on a structure from that study. Whatever that state's energy, the charges +1 and −1 cross 2.43 eV above the valence-band top and 0.51 eV below the conduction-band bottom, so the donor level is at least that deep. The charge of −1 may not be stable at all, since the state at a charge of 0 may lie lower.", "Counting from the valence-band top, the study from r²SCAN's energies, in the same gap, has (+1/0) at 1.89 eV; (0/−1) unsettled at 2.67 eV. That study's energy at a charge of 0 isn't plain r²SCAN's, whose self-interaction tends to spread a carrier. The trapped electron's energy is taken from its orbital, as calculated in the same structure without that carrier. Not all of that study's levels are settled.", "At a charge of +1, it has 1 O at 0.96 Å. At a charge of −1, it has 4 K at 2.95 Å and 8 Ag at 3.34 to 3.59 Å.", "With self-interaction taken out, the study in r²SCAN traps an electron 1.05 eV from the conduction-band bottom, at a charge of 0. Methods can differ by half an eV or more on such a carrier, even on one structure.", "These further numbers aren't settled. A state at a charge of 0 isn't counted, since a carrier is bound less than in r²SCAN with its self-interaction taken out. If it is counted, then by HSE06's own states, at +1, 0 and −1, the metastable (+1/0) lies 0.51 eV below the conduction-band bottom.", "HSE06 often makes so wide a gap too narrow, by a few tenths of an eV or, in the widest, by over 2 eV, so levels may lie further from one edge or both than is given, and one just inside the true gap may be missed."], "on_the_method": {"known_error": "This sort of defect wasn't checked systematically, but donors' levels deeper than 0.1 eV were 0.3 eV from measured ones on average, and anion vacancies' 0.5 eV."}}, "run_times": {"this_property": ["Our DFT code, r²SCAN single point (12 atoms, 45 k-points): 5 s on 4 vCPUs (Intel Xeon).", "Our DFT code, HSE06 single point with band energies (12 atoms, 45 k-points, bands at 2 k-points): 47 s on 16 vCPUs (Intel Xeon).", "Our DFT code, r²SCAN single point with band energies (12 atoms, 81 k-points, bands at 4 k-points): 7 s on 4 vCPUs (Intel Xeon).", "Our DFT code, r²SCAN DFPT Γ-point phonons, permittivity and Born charges with their ground state (12 atoms, 81 k-points, further k-points of its own for the field's response): 36 s on 16 vCPUs (AMD EPYC).", "pydefect, finite-size charge corrections, 20 runs: 1 to 3 s each on 4 vCPUs, summing to 41 s.", "Its runs, timed or not, include those on the perfect crystal, and the semilocal search for the defect's structures."]}}